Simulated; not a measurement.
{"formula": "MgGa2SiAs4", "space_group": "I-42m", "property": "point defect", "of": {"defect": "Sn on Ga's site"}, "method": {"name": "DD-RSH-CAM supercell at one k-point, with the atoms held where r²SCAN left them after a search in PBEsol, and corrected for its size", "program": "VASP 6.6.1, with our DFT code for the band gap and the permittivities, and pydefect 0.10.1 for the correction", "known_error": "Seventeen donors' levels were 0.19 eV from measured ones on average, but the six deeper than 0.1 eV were 0.4 off and the worst 1.7."}, "notes": ["Charges from +1 to −1 were calculated, in a supercell of 48 atoms whose images lie 10.7 Å apart. There, at one mean-value k-point, away from Γ, VASP relaxed eleven defect structures with PBEsol, and then, with r²SCAN, the best at each charge that the defect held. A relaxation stops, often at its first step in the second functional, once it is predicted to gain under 4 meV more in the first or 8 meV in the second, and that gain is counted. One that runs out of steps may have up to 50 meV left. The size correction (after Kumagai and Oba) uses a static permittivity of 12.5.", "Only the nearest neighbours are listed, so longer bonds may be left out.", "A shallow level's depth isn't the hybrid's own, since the model takes its mass and permittivity from the study in r²SCAN.", "The remaining notes are on the crystal's structure and ground state.", "The gap in r²SCAN is typically 20 to 30% too narrow, by our tests."], "structure": {"cell": {"a": 5.769, "c": 11.111}, "sites": [["Mg", "2a", 0, 0, 0], ["Ga", "4d", 0, 0.5, 0.25], ["Si", "2b", 0, 0, 0.5], ["As", "8i", 0.2341, 0.2341, 0.3751]], "relaxed_in": "r²SCAN", "starting_structure": "a calculated one from the Alexandria database"}, "values": {"host_band_gap_eV": 1.71, "stable_charges": [1, 0], "transition_levels": [{"charges": "+1/0", "above_valence_band_eV": 1.7, "below_conduction_band_eV": 0.01, "kind": "shallow donor"}]}, "ground_state": {"method": "r²SCAN", "program": "our DFT code", "energy_above_hull_meV_per_atom": 14, "magnetic_order": "none"}, "notes_on_the_results": {"notes": ["VASP then ran DD-RSH-CAM on three of the defect's structures and on the perfect cell, with the atoms held. Those are the states that were stable in r²SCAN or might become so, and the hybrid hasn't tested any other charge. The valence-band top is the perfect cell's highest level, moved by r²SCAN's step from its k-point to the true top, and the gap of 1.7 eV is DD-RSH-CAM's by our DFT code. DD-RSH-CAM's share of exact exchange falls from 100% at short range to 10% at long range, which is the inverse of the crystal's electronic permittivity, and is half way between at 0.4 Å.", "As the Fermi level rises through the gap, the defect's charge goes from +1 to 0. (+1/0) is shallow: no deeper state of its electron was found, and a hydrogen-like model with a calculated band mass of 0.12 free-electron masses binds it by roughly 0.011 eV. No negative state was found to be stable in the gap (though the crossing (+1/−1) lies only 0.20 eV inside the conduction band).", "Counting from the valence-band top, the study from r²SCAN's energies, in HSE06's gap of 1.6 eV, has (+1/0) shallow, about 0.011 eV from the conduction-band bottom by a hydrogen-like model.", "At a charge of +1, it has 4 As at 2.62 Å, where Ga had 4 As at 2.47 Å."]}, "run_times": {"this_property": ["Our DFT code, r²SCAN DFPT permittivity and Born charges with their ground state (8 atoms, 147 k-points, 8×8×8 k-mesh for the density and further k-points of its own for the field's response): 35 s on 16 vCPUs (AMD EPYC).", "Our DFT code, RPA@r²SCAN dielectric matrix at one q-point with its ground state (8 atoms, 4 k-points, 771 empty bands, 150 eV screening cutoff): 13 s on 16 vCPUs (AMD EPYC).", "Our DFT code, DD-RSH-CAM single point (8 atoms, 75 k-points): 37 s on 16 vCPUs (AMD EPYC).", "Our DFT code, DD-RSH-CAM's screened stand-in single point with band energies (8 atoms, 75 k-points, bands at 2 k-points): 58 s on 16 vCPUs (AMD EPYC).", "Our DFT code, r²SCAN single point (8 atoms, 75 k-points): 7 s on 4 vCPUs (AMD EPYC).", "Our DFT code, HSE06 single point with band energies (8 atoms, 75 k-points, bands at 2 k-points): 46 s on 16 vCPUs (AMD EPYC).", "Our DFT code, r²SCAN single point with band energies (8 atoms, 5×5×5 k-mesh, bands at 4 k-points): 8 s on 4 vCPUs (AMD EPYC).", "Our DFT code, r²SCAN DFPT Γ-point phonons, permittivity and Born charges with their ground state (8 atoms, 147 k-points, 8×8×8 k-mesh for the density and further k-points of its own for the field's response): 46 s on 16 vCPUs (AMD EPYC).", "pydefect, finite-size charge corrections, 15 runs: 2 to 3 s each on 4 vCPUs (AMD EPYC), summing to 31 s.", "Its runs, timed or not, include those on the perfect crystal, and the semilocal search for the defect's structures."]}}